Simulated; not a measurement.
{"formula": "Tl2PbMo2O8", "space_group": "R-3m", "property": "relaxed structure and formation energy", "method": {"name": "r²SCAN", "program": "dft", "known_error": "On oxides and halides in our tests, it missed measured formation enthalpies by 0.07 eV per atom and volumes by 1% on average. Its competing phases and elements may have used one too. Put on one zero, their energies agreed within 0.13 meV per atom in nine of ten, but about one magnetic run in fifty ended in another state."}, "notes": ["A learned potential took the relaxation's first steps, and DFT finished it. No distortion of lower symmetry was looked for, except any that an order of spins or orbitals brings, so the crystal may be unstable against one.", "The values with spin–orbit coupling rest on a further run, with no atom moved. All the others leave it out. In our tests on four compounds of Pb, formation energies lay 0.12 eV per atom below measured enthalpies on average without the coupling, and 0.03 below with it.", "The hull is built from a list of measured and predicted phases of these elements, in the same method. Most of those were relaxed by a learned potential and then loosely by DFT, which in a few left the potential's cell as it was.", "In our tests the cohesive energies of 22 transition metals missed by 0.4 eV per atom on average, and a compound carries its elements' errors in proportion.", "Without spin–orbit coupling, which lowers free atoms of Tl, Pb, Bi and Po, the cohesive energy is too high.", "A label such as O1 counts that element's sites, in the structure's order.", "The formation energy is relative to hcp Tl, fcc Pb, bcc Mo and O₂ molecules.", "Our list of phases has no other structure of this formula, so none was compared.", "In a wide-gap oxide of Ti, V, Nb, Ta, Mo or W, the gap in r²SCAN is typically 0 to 15% below the measured edge of absorption, by our tests.", "With spin–orbit coupling a gap in r²SCAN is usually too narrow, so it needn't be nearer the real one than the gap without."], "caution": "Some of these results are doubtful; see the notes after them.", "values": {"formation_energy_eV_per_atom": -1.788, "energy_above_hull_meV_per_atom": 25, "cohesive_energy_eV_per_atom": 4.94, "band_gap_eV": 3.6, "gap_is_direct": true, "least_direct_gap_eV": 3.6, "density_g_per_cm3": 6.81, "volume_Å3_per_atom": 17.55, "magnetic_order": "none", "formation_energy_with_spin_orbit_eV_per_atom": -1.73, "band_gap_with_spin_orbit_eV": 3.19, "least_direct_gap_with_spin_orbit_eV": 3.19, "dimensions_of_bonding": 3, "is_polar": false, "nearest_neighbours_Å": {"Mo–O": 1.74, "Pb–O": 2.61, "Tl–O": 2.63}, "neighbours": {"Tl": "4 O (1 at 2.63 and 3 at 2.90 Å) [TlO₄, with angles of 65 and 141°; 6 more O at 3.24 Å]", "Pb": "6 O at 2.61 Å", "Mo": "4 O (1 at 1.74 and 3 at 1.78 Å) [MoO₄ tetrahedron]", "O1": "1 Mo at 1.74 Å and 1 Tl at 2.63 Å (Mo–O–Tl 180°)", "O2": "1 Mo at 1.78 Å, 1 Pb at 2.61 Å and 1 Tl at 2.90 Å"}, "shortest_distances_of_other_pairs_Å": {"Tl–Tl": 3.66, "Pb–Mo": 3.74, "Tl–Mo": 3.89}, "lowest_mixture_of_other_formulas": [{"formula": "Tl2MoO4", "space_group": "C2", "share_of_atoms": 0.538, "formation_energy_eV_per_atom": -1.676, "structure_is_from": "the Materials Project"}, {"formula": "PbMoO4", "space_group": "I4_1/a", "share_of_atoms": 0.462, "formation_energy_eV_per_atom": -1.974, "structure_is_from": "the Materials Project"}], "energy_above_that_mixture_meV_per_atom": 25}, "structure": {"cell": {"a": 6.05, "c": 21.601}, "sites": [["Tl", "6c", 0, 0, 0.1922], ["Pb", "3a", 0, 0, 0], ["Mo", "6c", 0, 0, 0.3948], ["O", "6c", 0, 0, 0.314], ["O", "18h", 0.1612, 0.8388, 0.5794]], "relaxed_in": "r²SCAN", "before_relaxation": {"source": "a calculated one from the Materials Cloud three-dimensional crystals database, as copied in the data set Massive Atomic Diversity", "space_group": "R-3m", "cell": {"a": 6.027, "c": 21.364}, "sites": [["Tl", "6c", 0, 0, 0.1909], ["Pb", "3a", 0, 0, 0], ["Mo", "6c", 0, 0, 0.3949], ["O", "6c", 0, 0, 0.3132], ["O", "18h", 0.1623, 0.8377, 0.579]]}}, "notes_on_the_results": {"notes": ["In a separate calculation of its elastic constants at 0 K, a strain lowered the structure's energy, so it came out mechanically unstable. These values are for it undistorted.", "No moments survive from a start with parallel spins.", "The band gap is direct, at the zone-boundary point k = (0, 0, 1.5). The conduction bands are as low at Γ, to within 0.01 eV. Here k is in the reciprocal axes of the conventional cell."]}, "run_times": {"relaxation_and_ground_state": ["r²SCAN single point, 2 runs (13 atoms): 6 s (36 k-points) and 15 s (50 k-points, spin-polarised) on 4 vCPUs (AMD EPYC).", "r²SCAN relaxation (13 atoms, 50 k-points, 7 steps): 14 s on 4 vCPUs (AMD EPYC).", "r²SCAN relaxation (13 atoms, 196 k-points, 2 steps): 8 s on 16 vCPUs (AMD EPYC).", "r²SCAN single point with band energies, 2 runs (13 atoms, 50 k-points): 12 s (bands at 32 k-points) and 18 s (bands at 48 k-points) on 4 vCPUs (AMD EPYC).", "r²SCAN+SOC single point with band energies, 2 runs (13 atoms, 36 k-points): 9 s (bands at 9 k-points) and 14 s (with a search for the band edges over many further k-points) on 16 vCPUs (AMD EPYC).", "Together these used 13 vCPU-minutes."]}}